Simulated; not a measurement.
{"formula": "Mg2Si5N8", "space_group": "Cc", "property": "dielectric response", "method": {"name": "r²SCAN perturbation theory, at 0 K", "program": "dft", "known_error": "In our tests against measurements, in r²SCAN, electronic permittivities of main-group and closed-shell compounds were typically 4% too high (65 crystals), and static ones under 20 were 4% off (85, mostly measured at room temperature)."}, "notes": ["The indices and the reflectance, at normal incidence, hold well below the gap and above the vibrations, and the polarisability is by Clausius and Mossotti's relation. A single permittivity is a mean over directions, and the single index and the reflectance follow from the mean electronic permittivity. The principal indices are listed lowest first, and the birefringence is their spread.", "Tensors have x along a and y in the plane of a and b, and a Born tensor is that of the atom at its site's listed position, with a row for each direction of the field. An element's sites are numbered in the structure's order.", "The listed frequencies are harmonic, at Γ and transverse, with each degenerate set given once. Stability away from Γ wasn't calculated.", "The static permittivity is for a cell that keeps its shape, so it leaves out any part from a piezoelectric strain.", "The remaining notes are on the crystal's structure and ground state.", "The gap in r²SCAN is typically 20 to 30% too narrow, by our tests."], "values": {"static_permittivity": 9.45, "electronic_permittivity": 3.9, "ionic_permittivity": 5.54, "refractive_index": 1.98, "principal_refractive_indices": [1.953, 1.982, 1.991], "birefringence": 0.039, "reflectance_below_the_gap": 0.107, "electronic_polarisability_Å3_per_formula_unit": 19.8, "static_permittivity_tensor": [[9.27, 0, 1.78], [0, 8.21, 0], [1.78, 0, 10.9]], "electronic_permittivity_tensor": [[3.96, 0, -0.01], [0, 3.81, 0], [-0.01, 0, 3.93]], "born_charges_e": [{"site": "Mg1", "mean": 2.09, "tensor": [[2.01, 0.05, 0.09], [0, 2.09, -0.08], [0.04, -0.01, 2.18]]}, {"site": "Mg2", "mean": 2.04, "tensor": [[1.91, 0.04, 0.04], [0.11, 2.09, 0.12], [0.04, 0.04, 2.12]]}, {"site": "Si1", "mean": 3.04, "tensor": [[3.45, 0.02, -0.05], [-0.02, 2.52, 0], [-0.15, 0.05, 3.14]]}, {"site": "Si2", "mean": 3.25, "tensor": [[3.13, -0.09, 0.03], [-0.06, 3.16, 0.03], [0.22, 0.14, 3.47]]}, {"site": "Si3", "mean": 3.18, "tensor": [[3.41, 0.01, 0.04], [0.25, 3.09, 0.1], [0.01, 0.06, 3.03]]}, {"site": "Si4", "mean": 3.17, "tensor": [[3.34, 0.01, -0.02], [0.24, 3.21, 0.06], [-0.09, 0.07, 2.95]]}, {"site": "Si5", "mean": 3.19, "tensor": [[3.32, -0.28, -0.1], [-0.44, 2.95, -0.27], [-0.03, -0.26, 3.3]]}, {"site": "N1", "mean": -2.46, "tensor": [[-2.84, 0.33, -0.34], [0.16, -2.02, 0.4], [-0.35, 0.57, -2.53]]}, {"site": "N2", "mean": -2.46, "tensor": [[-3.21, -0.18, 0.04], [-0.21, -2.09, 0.32], [-0.05, 0.26, -2.08]]}, {"site": "N3", "mean": -2.52, "tensor": [[-2.45, 0.39, 0.47], [0.56, -2.69, 0.2], [0.47, 0.3, -2.42]]}, {"site": "N4", "mean": -2.53, "tensor": [[-2.34, -0.52, 0.51], [-0.66, -2.78, -0.35], [0.53, -0.33, -2.48]]}, {"site": "N5", "mean": -2.54, "tensor": [[-1.99, -0.57, -0.06], [-0.59, -2.67, -0.11], [-0.12, -0.22, -2.96]]}, {"site": "N6", "mean": -2.54, "tensor": [[-2.06, 0.47, -0.02], [0.51, -2.65, 0.04], [-0.03, -0.19, -2.92]]}, {"site": "N7", "mean": -2.41, "tensor": [[-2.96, -0.21, -0.11], [-0.2, -2.16, 0.36], [-0.12, 0.35, -2.12]]}, {"site": "N8", "mean": -2.47, "tensor": [[-2.71, 0.24, -0.51], [0.11, -2.04, 0.45], [-0.39, 0.53, -2.67]]}], "infrared_active_frequencies_cm-1": [86, 136, 156, 164, 173, 177, 205, 208, 220, 221, 238, 245, 260, 273, 283, 292, 298, 301, 314, 320, 324, 339, 344, 354, 366, 368, 383, 389, 398, 412, 417, 419, 432, 435, 441, 457, 458, 469, 471, 474, 489, 498, 499, 519, 536, 543, 557, 563, 585, 596, 621, 644, 672, 688, 693, 699, 722, 733, 735, 753, 759, 772, 810, 819, 838, 855, 863, 865, 882, 886, 898, 902, 912, 920, 933, 936, 962, 965, 973, 975, 1000, 1010, 1036, 1046, 1058, 1071, 1073], "permittivity_that_each_adds": [0.31, 1.18, 0.0, 0.03, 0.04, 0.18, 0.01, 0.06, 0.12, 0.03, 0.01, 0.17, 0.08, 0.05, 0.01, 0.08, 0.01, 0.0, 0.02, 0.01, 0.02, 0.01, 0.12, 0.0, 0.04, 0.01, 0.0, 0.14, 0.0, 0.0, 0.05, 0.08, 0.01, 0.01, 0.08, 0.2, 0.0, 0.11, 0.01, 0.01, 0.01, 0.1, 0.02, 0.03, 0.03, 0.05, 0.04, 0.0, 0.03, 0.01, 0.05, 0.0, 0.02, 0.01, 0.01, 0.0, 0.06, 0.22, 0.05, 0.05, 0.02, 0.03, 0.05, 0.1, 0.12, 0.18, 0.01, 0.32, 0.09, 0.01, 0.0, 0.03, 0.13, 0.0, 0.01, 0.06, 0.09, 0.06, 0.07, 0.04, 0.01, 0.02, 0.0, 0.01, 0.0, 0.0, 0.01], "other_optical_frequencies_cm-1": [], "highest_polar_longitudinal_frequency_cm-1": 1124}, "structure": {"cell": {"a": 14.104, "b": 5.356, "c": 9.542, "beta": 110.98}, "sites": [["Mg", "4a", 0, 0.2368, 0], ["Mg", "4a", 0.0514, 0.2595, 0.6291], ["Si", "4a", 0.0288, 0.2249, 0.3183], ["Si", "4a", 0.2192, 0.0047, 0.0171], ["Si", "4a", 0.2253, 0.3119, 0.271], ["Si", "4a", 0.3319, 0.1856, 0.823], ["Si", "4a", 0.3348, 0.4938, 0.5812], ["N", "4a", 0.0937, 0.0455, 0.4749], ["N", "4a", 0.1007, 0.3964, 0.2335], ["N", "4a", 0.2461, 0.0152, 0.3549], ["N", "4a", 0.2585, 0.2783, 0.1142], ["N", "4a", 0.2898, 0.2257, 0.6319], ["N", "4a", 0.3165, 0.4858, 0.891], ["N", "4a", 0.4561, 0.0886, 0.8958], ["N", "4a", 0.4628, 0.4819, 0.6742]], "relaxed_in": "r²SCAN", "starting_structure": "a calculated one from the Open Quantum Materials Database"}, "ground_state": {"method": "r²SCAN", "program": "dft", "energy_above_hull_meV_per_atom": 56, "magnetic_order": "none"}, "notes_on_the_results": {"notes": ["Of the 5.54 that the ions add to the mean permittivity, 1.18 comes from the vibration at 136 cm⁻¹ (kinetic energy 73% Mg, 16% N and 11% Si). The lowest vibration that adds 0.1 or more is at 86 cm⁻¹ (41% Mg, 41% N and 18% Si), and adds 0.31. The polar vibrations' mean frequency, weighted by what each adds and taken over inverse squares, is 203 cm⁻¹.", "The lowest optical vibration's kinetic energy is 41% Mg, 41% N and 18% Si, and the highest one's 88% N and 12% Si."]}, "run_times": {"this_property": ["r²SCAN DFPT Γ-point phonons, permittivity and Born charges with their ground state (30 atoms, 30 k-points, further k-points of its own for the field's response): 1.7 min on 16 vCPUs (AMD EPYC)."]}}